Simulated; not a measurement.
{"formula": "NaZrO(PO4)", "space_group": "C2/c", "property": "effective masses", "method": {"name": "r²SCAN without spin–orbit coupling or phonons, as the bare bands' conductivity masses, averaged over each edge's carriers at 300 K", "program": "The DFT code and BoltzTraP2 26.3.1", "known_error": "In our tests against HSE06 with spin–orbit coupling, r²SCAN's mean masses were 8% off for the electrons of 12 semiconductors and 13% off for the holes of nine, which were mostly too light."}, "notes": ["A carrier's mass is the harmonic mean over directions.", "The distance to the next band is the least at one k-point, among the states within 0.1 eV of the edge.", "Values are capped at 50 mₑ. A heavier mass is only rough, and the interpolation's noise can make it far too light.", "Coordinates of k are in the reciprocal axes of the conventional cell.", "The remaining notes are on the crystal's structure and ground state.", "The gap in r²SCAN is typically 20 to 30% too narrow, by our tests."], "structure": {"cell": {"a": 6.943, "b": 8.746, "c": 7.46, "beta": 115.16}, "sites": [["Na", "4e", 0, 0.3318, 0.25], ["Zr", "4a", 0, 0, 0], ["P", "4e", 0, 0.6748, 0.25], ["O", "4e", 0, 0.0805, 0.25], ["O", "8f", 0.0876, 0.2239, 0.632], ["O", "8f", 0.1747, 0.4314, 0.8936]], "relaxed_in": "r²SCAN", "starting_structure": "a calculated one from the Alexandria database"}, "values": {"electron_mass_mₑ": 1.9, "electron_masses_by_direction_mₑ": {"at 6° from c": 0.97, "along b": 2.9, "at 6° from the normal to the bc plane": 4.8}, "electron_density_of_states_mass_mₑ": 2.2, "effective_density_of_conduction_states_at_300_K_per_cm3": 8.2e+19, "conduction_bottom_at": "Γ", "distance_to_the_next_conduction_band_eV": 0.16, "hole_mass_mₑ": 0.91, "hole_masses_by_direction_mₑ": {"along c": 0.3, "along b": "over 50", "normal to the bc plane": "over 50"}, "hole_density_of_states_mass_mₑ": 9.3, "effective_density_of_valence_states_at_300_K_per_cm3": 7.1e+20, "valence_top_at": "zone-boundary point k = (0, 1, 0)", "distance_to_the_next_valence_band_eV": 0.25}, "ground_state": {"method": "r²SCAN", "program": "dft", "energy_above_hull_meV_per_atom": 17, "magnetic_order": "none"}, "notes_on_the_results": {"notes": ["Holes, whose edge lies at the zone-boundary point k = (0, 1, 0): 0.30 mₑ along c, 370 along b and 510 normal to the bc plane, with a harmonic mean of 0.91. Their density-of-states mass, with all bands and valleys, is 9.28 mₑ. At the edge's own wavevector, the next band lies 0.34 eV lower. Among the states within 0.1 eV of the edge, that vertical distance falls to about 0.25 eV."]}, "run_times": {"this_property": ["r²SCAN single point with band energies, 5 runs (16 atoms, 48 k-points): from 7 s (bands at 86 k-points) to 14 s (bands at 295 k-points) on 16 vCPUs (Intel Xeon), summing to 47 s.", "r²SCAN single point with band energies (16 atoms, 48 k-points, bands at 1 k-point): 7 s on 4 vCPUs (Intel Xeon).", "BoltzTraP2, band interpolation and Boltzmann transport (16 atoms, 6 bands, 601 irreducible k-points): 13 s on 4 vCPUs (Intel Xeon).", "Together these used 14 vCPU-minutes."]}}